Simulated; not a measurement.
{"formula": "LaAuZnAs2", "space_group": "P3m1", "property": "band gap", "method": {"name": "HSE06, without phonons or spin–orbit coupling, but for the values that name the coupling", "program": "dft", "known_error": "In our tests HSE06 closed several narrow gaps, of up to 0.3 eV, and an optical one of 0.75 eV. A zero can also be false where the real crystal has a lower symmetry."}, "values": {"band_gap_eV": 0.0, "band_gap_with_spin_orbit_eV": 0.0}, "structure": {"cell": {"a": 4.343, "c": 6.98}, "sites": [["La", "1a", 0, 0, 0], ["Au", "1b", "1/3", "2/3", 0.3201], ["Zn", "1c", "2/3", "1/3", 0.6182], ["As", "1b", "1/3", "2/3", 0.7333], ["As", "1c", "2/3", "1/3", 0.2531]], "relaxed_in": "r²SCAN", "starting_structure": "a calculated one, made by putting other elements into a structure from the Materials Project or the Crystallography Open Database and relaxing it with the learned potential PET-OMat"}, "ground_state": {"method": "r²SCAN", "program": "dft", "energy_above_hull_meV_per_atom": 42, "band_gap_eV": 0.0, "band_gap_with_spin_orbit_eV": 0.0, "magnetic_order": "none"}, "notes_on_the_results": {"notes": ["The bands touch, cross or nearly do, so any gap is under 0.05 eV.", "The band edges aren't followed once the gap has closed, so how far the bands overlap or have crossed is unknown.", "When HSE06 is made self-consistent with spin–orbit coupling, any gap is still under 0.05 eV."]}, "run_times": {"this_property": ["HSE06 single point with band energies (5 atoms, 144 k-points, bands at 4 k-points): 55 s on 16 vCPUs (AMD EPYC).", "HSE06+SOC single point (5 atoms, 144 k-points): 95 s on 16 vCPUs (AMD EPYC).", "Together these used 40 vCPU-minutes."]}}